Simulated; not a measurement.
{"formula": "BiIn3Te2", "space_group": "I4/mmm", "property": "surface energy and work function", "of": {"face": "(1 0 1)", "termination": "half a plane of In, with Te at 0.73 Å, In at 1.43 Å and Bi at 2.14 Å beneath it as cut"}, "method": {"name": "r²SCAN+rVV10 on a slab", "program": "dft", "known_error": "In our r²SCAN tests, work functions were 0.2 eV too low on average and up to 0.7 (37 faces of 16 crystals), and five elements' mean surface energies within 21% of measurement; compounds' are untested."}, "notes": ["The surface stress is rough: in our test on one face of a metal, it went from 0.8 to 1.9 N/m with the mesh and the thickness.", "The cut leaves half of one plane on each side, and a face that ends in a whole plane can have very different values.", "The cut breaks 12.0 In–Te (3.11 to 3.15 Å) and 4.8 Bi–In (3.11 Å) bonds per nm², for the two new faces together.", "The slab is bare and stoichiometric. A learned potential (PET-OMat) chose its cut and starting positions, from which r²SCAN+rVV10 relaxed it, with its middle held. A reconstruction may have been missed, and no other thickness was tried.", "The values leave out spin–orbit coupling."], "values": {"surface_energy_J_per_m2": 0.58, "work_function_eV": 4.39, "tensile_surface_stress_averaged_over_directions_N_per_m": 0.3, "outer_atoms_move_out_from_slab_middle_A": {"In": -0.23}}, "structure": {"cell": {"a": 4.398, "c": 18.487}, "sites": [["Bi", "2a", 0, 0, 0], ["In", "2b", 0, 0, 0.5], ["In", "4e", 0, 0, 0.1661], ["Te", "4e", 0, 0, 0.3294]], "relaxed_in": "r²SCAN+rVV10", "starting_structure": "a calculated one from the Alexandria database", "slab": {"atoms": 48, "thickness_A": 17.1, "surface_cell": {"a": 8.8, "b": 9.75, "gamma": 103.0}}}, "ground_state": {"method": "r²SCAN+rVV10", "program": "dft", "energy_above_hull_meV_per_atom": 30, "magnetic_order": "none"}, "notes_on_the_results": {"notes": ["Another cut of this face gives 0.56 J/m², as the mean of its two sides.", "Another cut of this face gives 0.54 J/m²."]}, "run_times": {"this_property": ["The learned potential PET-OMat, first guess at the structure, which DFT may not use (6 atoms): 8 s on 4 vCPUs (Intel Xeon).", "The learned potential PET-OMat, screening and relaxations of candidate slabs, 3 runs (at most 112 atoms): from 36 s (1 face) to 5.2 min (13 faces) on 16 vCPUs (AMD EPYC), summing to 6.8 min.", "r²SCAN+rVV10 relaxation in a fixed cell (12 atoms, 81 k-points, cell with vacuum, 4 steps): 6 s on 16 vCPUs (AMD EPYC).", "r²SCAN+rVV10 single point, 3 runs: from 25 s (12 atoms, 169 k-points, cell with vacuum) to 1.9 min (6 atoms, 1,701 k-points) on 4 vCPUs (Intel Xeon), summing to 2.9 min.", "r²SCAN+rVV10 relaxation in a fixed cell, 4 runs (cell with vacuum): from 41 s (30 atoms, 36 k-points, 4 steps) to 6.0 min (48 atoms, 20 k-points, 7 steps) on 16 vCPUs (Intel Xeon), summing to 11 min.", "r²SCAN+rVV10 single point, 6 runs: from 36 s (6 atoms, 1,248 k-points) to 3.5 min (48 atoms, 42 k-points, cell with vacuum) on 16 vCPUs (Intel Xeon), summing to 13 min.", "Together these used 8.5 vCPU-hours.", "These runs were for 5 cuts of its faces together."]}}